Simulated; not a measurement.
{"formula": "CoCu", "space_group": "R-3m", "property": "optical response and colour of a metal", "method": {"name": "r²SCAN", "program": "dft", "known_error": "In our tests on 21 metals, its reflectance near 633 nm missed the measured one by 4 percentage points in the median, but by 19 to 28 in copper, TiN and AuAl₂, and in an earlier test by 38 in VN."}, "notes": ["The spectrum is that of independent particles, without local fields or spin–orbit coupling. The free electrons' damping isn't calculated, but taken as 0.1 eV. The transitions between bands are smeared by 0.1 eV, and their lifetimes, which would smooth peaks and dips, are left out.", "A reflectance is a flat surface's at normal incidence, and the colour is that of its mirror reflection in daylight. They and ε are means over polarisations. The film is free-standing and has that mean ε, and the sunlight is AM1.5G. The sphere is far smaller than the wavelength, and a value for a range is a mean over photon energy.", "r²SCAN puts the filled d bands of Cu too high, so any transitions from them begin too low, in a true metal by some tenths of an eV. These are the figures of the magnetic order that is given, and can change much with that order. The plasma energy and colour can be far off if the moments are false.", "The lowest plasmon is taken as the first energy at which ε₁ rises through zero with an ε₂ under 2, or under 5 if that zero is sharp. The strongest peak of energy loss can lie far higher. Over 8 eV ε₁ often grazes zero, so the plasmon can be many eV wide, and another zero could have counted. Its energy hasn't been tested against measurement.", "The remaining notes are on the crystal's structure and ground state.", "r²SCAN puts the magnetic metals Cr, Fe and Co too low in energy beside many of their compounds, so one that has been made can seem unstable, most of all where that element is among its competing phases.", "r²SCAN can give a metal moments that are too large, or that the real one lacks, and can choose the wrong order."], "caution": "The crystal's structure or ground state is in some doubt; see the notes after the results.", "structure": {"cell": {"a": 2.491, "c": 24.732}, "sites": [["Co", "6c", 0, 0, 0.1275], ["Cu", "6c", 0, 0, 0.3756]], "relaxed_in": "r²SCAN", "starting_structure": "a calculated one from the Open Quantum Materials Database"}, "values": {"unscreened_plasma_energy_of_free_electrons_eV": 5.91, "least_unscreened_plasma_energy_over_polarisations_eV": 4.8, "polarisation_of_plasmon_and_onset": "across c", "lowest_plasmon_eV": 11.45, "interband_onset_eV": null, "reflectance_percent": {"450 nm": 61, "550 nm": 70, "633 nm": 71, "650 nm": 72}, "permittivity_at_633_nm": {"ε1": -15, "ε2": 20}, "interband_ε2": {"0.5 eV": 63, "0.75 eV": 75, "1 eV": 60, "1.25 eV": 45, "1.5 eV": 29, "2 eV": 20, "3 eV": 11, "5 eV": 4.5}, "plasmonic_quality_−ε1/ε2_at_633_nm": 0.75, "colour_CIELAB": {"L*": 87, "a*": -1, "b*": 6, "C*": 6}, "sunlight_absorbed_by_an_opaque_piece_percent": 28, "daylight_through_a_10_nm_film_percent": 22, "width_of_hyperbolic_range_eV": 0.0, "absorption_of_a_small_sphere_in_water_um2_per_um3": {"400 to 700 nm": 16, "700 to 1350 nm": 2.9}, "mean_interband_ε2_from_800_to_2500_nm": 56}, "ground_state": {"method": "r²SCAN", "program": "dft", "energy_above_hull_meV_per_atom": 70, "magnetic_order": "antiferromagnetic", "kind_of_order_is_decided_in_this_method": false}, "notes_on_the_results": {"notes": ["The free electrons' plasma energy is 5.91 eV (6.4 across c and 4.8 along c). The plasmon is given for light polarised across c, where the crystal conducts best. With the transitions between bands, the lowest plasmon lies at 11.45 eV, where that polarisation's ε₁ rises through zero and ε₂, with the free electrons' part, is 1.8.", "Up to 8 eV, the mean ε₂ of the transitions between bands has a local peak of 5.9 at 6.1 eV. For light polarised across c, the ε₂ of the transitions between bands is already over 1 at 0.3 eV, the lowest energy that is looked at, so no onset is given. A clear window, in which it stays under 1 just above the plasmon, is looked for only where the plasmon lies under 5 eV.", "At 633 nm, depending on the polarisation, it reflects 69% across c and 75% along c, a contrast of 6 points.", "Between 0.5 and 5 eV, a small sphere of it in water absorbs with its most prominent peak at 4.96 eV, where its cross-section for each volume is 104 μm² per μm³ and ε is −2.1 + 4.6i for the polarisation that absorbs most. The sphere's plasmon needs ε₁ near −3.5 and a small ε₂.", "From 5.30 eV to 5.56 eV, ε₁ is negative for one polarisation and positive for another. But to count as hyperbolic it has to be larger in size than ε₂ in both, and no such range is 0.05 eV wide. Within that stretch it comes nearest at 5.44 eV, where ε is −0.85 + 4.9i across c and 0.48 + 5.5i along c.", "The remaining notes are on the crystal's structure and ground state.", "Another structure of this formula, one from OQMD in space group P3m1, lies 28 meV per atom below the crystal.", "The magnetic order is undecided, since the lowest states are too close to rank with confidence."]}, "run_times": {"this_property": ["r²SCAN single point with independent-particle optics (8 atoms, 2,700 k-points, 126 bands, k·p interpolation between the k-points, spin-polarised): 3.4 min on 16 vCPUs (Intel Xeon)."]}}